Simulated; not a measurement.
{"formula": "TlInPaCl6", "space_group": "P-31c", "property": "magnetic ordering temperature, exchange couplings and magnons", "method": {"name": "r²SCAN+rVV10 fit to collinear orders' energies, with a classical Monte Carlo", "program": "The DFT code and UppASD 6.0.2", "known_error": "Our tests had too few crystals with such spins to give its error."}, "notes": ["These values belong to the calculated collinear order, which may well not be the real one, and another order would have others.", "The couplings are from the energies of collinear orders, with the relaxed crystal held. 9 runs were made, in cells of up to 36 atoms. The k-meshes have 9 to 18 points.", "The remaining notes are on the crystal's structure and ground state.", "Few compounds of Pa have been made, so a missing competing phase is likelier than usual.", "A partly filled 5f shell has several states in r²SCAN, and a calculation can end in one that is up to 0.1 eV per atom above the lowest, with another gap and another ranking of the magnetic orders.", "r²SCAN puts the filled 5f levels of protactinium too high and the empty ones too low, so the real gap may be much wider than r²SCAN's, as it was by 1.5 to 2 eV in our tests of three dioxides.", "With spin–orbit coupling a gap in r²SCAN+rVV10 is usually too narrow, so it needn't be nearer the real one than the gap without.", "r²SCAN+rVV10 can choose the wrong magnetic order, or give one to a crystal that really has none."], "caution": "Some of these results are doubtful; see the notes after them.", "structure": {"cell": {"a": 7.775, "c": 11.642}, "sites": [["Tl", "2b", 0, 0, 0], ["In", "2c", "1/3", "2/3", 0.25], ["Pa", "2d", "2/3", "1/3", 0.25], ["Cl", "12i", 0.0477, 0.3852, 0.6234]], "relaxed_in": "r²SCAN+rVV10", "starting_structure": "a calculated one from the Alexandria database"}, "values": {"curie_temperature_K": null}, "ground_state": {"method": "r²SCAN+rVV10", "program": "dft", "energy_above_hull_meV_per_atom": 36, "magnetic_order": "ferromagnetic", "kind_of_order_is_decided_in_this_method": false}, "notes_on_the_results": {"notes": ["The fit is too poor for any of the figures below to be given as a value. Such a misfit comes from couplings of more than two spins, from orbitals that are filled differently in different orders, or from longer couplings than could be fitted.", "They are fitted to E = −Σ J e·e over pairs of unit vectors, so a positive J favours parallel spins. There are 2 couplings, out to 7.8 Å, which take in those of longer bonds. Of the couplings, 1 is too small to tell from none, and taken as none. The fit misses the energies by 0.01 meV per spin, where those energies span 0.02 meV per spin. The spins are Pa 1.0 μB, by the orders' net moments. Spin–orbit coupling is left out, and the functional describes the f moments of Pa badly, so what follows may be far from the truth.", "No coupling reaches 0.01 meV, so its spins are as good as free, and there are no values.", "The remaining notes are on the crystal's structure and ground state.", "The ground state's moments on protactinium are the spins alone, without the orbital moments that spin–orbit coupling brings. The real moments on protactinium, and their order, may be quite different, or they may vanish.", "The magnetic order is undecided, since the lowest states are too close to rank with confidence. The spins lie 7.4 Å or more apart and hardly couple, so they would be paramagnetic at all but the lowest temperatures."]}, "run_times": {"this_property": ["r²SCAN+rVV10 single point, 2 runs (18 atoms, 18 k-points, spin-polarised): 26 to 31 s each on 4 vCPUs (Intel Xeon).", "r²SCAN+rVV10 single point, 7 runs (36 atoms, spin-polarised): from 13 s to 34 s (both of those: 9 k-points) on 16 vCPUs (Intel Xeon), summing to 2.7 min.", "Together these used 46 vCPU-minutes."]}}